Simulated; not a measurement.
{"formula": "Cd3In2S6", "space_group": "R3", "property": "spin–orbit splittings at the band edges", "method": {"name": "r²SCAN with spin–orbit coupling", "program": "dft", "known_error": "In our tests on 11 semiconductors with no atom heavier than tellurium, r²SCAN's split-off energies were typically 5% under the measured ones (in Carrier and Wei, arXiv:cond-mat/0403409), while its gaps are usually too narrow, and its spin splittings have had only one test against measurement (Sakano et al., arXiv:1205.3005)."}, "notes": ["The bands, and so the gap, were made self-consistent with spin–orbit coupling, with no atom moved.", "Coordinates of k are in the reciprocal axes of the conventional cell.", "The remaining notes are on the crystal's structure and ground state.", "The gap in r²SCAN+rVV10 is typically 20 to 30% too narrow, by our tests."], "structure": {"cell": {"a": 7.047, "c": 19.707}, "sites": [["Cd", "9b", 0.001, 0.3098, 0], ["In", "3a", 0, 0, 0.1669], ["In", "3a", 0, 0, 0.4999], ["S", "3a", 0, 0, 0.2929], ["S", "3a", 0, 0, 0.6261], ["S", "3a", 0, 0, 0.9428], ["S", "9b", -0.0047, 0.3329, 0.1288]], "relaxed_in": "r²SCAN+rVV10", "starting_structure": "a calculated one, made by putting other elements into a structure from the Materials Project or the Crystallography Open Database and relaxing it with the learned potential PET-OMat"}, "values": {"r²SCAN_gap_without_the_coupling_eV": 1.71, "r²SCAN_gap_with_the_coupling_eV": 1.71, "valence_top_at": "near k = (0.1, −0.08, 0.01)", "conduction_bottom_at": "Γ", "valence_spin_splitting_meV": 14, "conduction_spin_splitting_meV": 0, "conduction_spin_splitting_coefficient_α_eV_Å": "under 0.05"}, "ground_state": {"method": "r²SCAN+rVV10", "program": "dft", "energy_above_hull_meV_per_atom": 60, "magnetic_order": "none"}, "notes_on_the_results": {"notes": ["Without the coupling, neither edge is a threefold level that lies clear of the other bands, so no split-off energy is given.", "Spins at the valence edge: the band's two branches lie 14 meV apart. The edge lies 0.091 Å⁻¹ from Γ, where time reversal makes them meet, and 14 meV higher than the band there. The mean of the two branches is higher at the edge too, and without the coupling the edge already lies 0.11 Å⁻¹ from Γ. So it has been moved by something besides the splitting, and no linear coefficient describes it. Close to Γ the band's branches part by 2αk, with α of 0.22 eV Å across [0 0 1] and next to nothing along it, which doesn't count as the edge's.", "Spins at the conduction edge: the band's two branches lie within 1 meV of each other. Near Γ they have no splitting that is linear in k, or one with a coefficient under 0.05 eV Å. The fit gives about 0.011, which is too small to be resolved here."]}, "run_times": {"this_property": ["r²SCAN single point, 2 runs (11 atoms): 12 s (50 k-points) and 24 s (162 k-points) on 4 vCPUs.", "r²SCAN single point with band energies, 4 runs (11 atoms, 50 k-points): from 9 s (bands at 3 k-points) to 19 s (bands at 40 k-points) on 4 vCPUs (Intel Xeon), summing to 50 s.", "r²SCAN+SOC single point with band energies (11 atoms, 50 k-points, with a search for the band edges over many further k-points): 20 s on 16 vCPUs (AMD EPYC).", "Together these used 11 vCPU-minutes."]}}